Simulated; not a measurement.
{"material": "amorphous SiO₂/largely crystalline HfO₂ with an oxide layer of 75% Sc and 25% C", "family": "dipole layers between amorphous silica and largely crystalline hafnia", "design": {"dopant": "Sc", "codopant": "C", "share": 25}, "added_cations_1e14_per_cm2": {"C": 1.81, "Sc": 5.44}, "method": "Learned potentials made this structure. NEP89 quenched the two films, and PET-MAD relaxed them, and then, with every mass set to 25 u, melted the middle of the stack at 5000 K, held it at 3200 K for 4.5 ps, cooled it to 1400 K in 9 ps and then to 100 K, and relaxed it. r²SCAN at 500 eV (PAW, Γ point, dipole correction) then relaxed it for up to 12 steps, towards 0.12 eV/Å. Atoms tagged 0 stayed where the potentials put them, and those tagged 2 moved as one body. The undoped stacks' and crystalline oxides' values were calculated beforehand in the DFT code, with the same PAW files. A threshold shift is the vacuum step of a blank, which is the same stack with a layer of HfO₂, less this stack's. In trials with C alone, no chain of bonds joined the silica to the hafnia in 12 of 16 cells. The shift of such a cell is that of two separate faces with the oxide between them, and not of a bonded gate stack. About half of the carbon was free CO₂.", "check_against_measurements": "This method missed its check: for six elements, differences between mean shifts were 0.32 V off, where 0.25 was allowed and predicting no change gives 0.44. That supports a large change's direction, and not its size. The other quantities are unchecked. No measured shift was compared for C. Measured with Sc alone, in other stacks: −0.05 V for a whole film of its oxide, with fixed charge taken out (Adachi et al., ECS Transactions 11(4), 157, 2007).", "limits": "There is no silicon channel, gate metal or fixed charge, and the layer was put at the interface by hand. The potentials have no explicit long-range electrostatics. PET-MAD's energies favour large dipoles more than r²SCAN's do, so it probably exaggerates differences between layers. The slab's free faces can set its gap. The melt's height is fixed by an assumed volume for each oxide, which the added thickness mostly repeats.", "note": "This is one small glass. Its step scatters from glass to glass by 0.6 to 1.2 V, depending on the layer, so only the mean of many is a prediction. A state's shares are as the DFT code divides it among the atoms, and another division would give other shares.", "zero_of_the_shifts": "The blank only adds HfO₂ to HfO₂, which should shift nothing, yet its vacuum step lies 0.26 ± 0.05 V from that of the stack with no layer, for an unknown cause. So the zero of these shifts is unsure by about that much, and those from the blank were mostly more negative than the measured ones. This layer's mean shift is negative from the blank and positive from the stack with no layer, so the calculation doesn't show which way it moves a threshold.", "threshold_shift_of_all_cells_V": {"mean": -0.112, "standard_error": 0.085, "cells": 128, "mean_from_the_stack_with_no_layer": 0.152}, "r2SCAN": {"vacuum_step_hafnia_less_silica_eV": -2.607, "slab_gap_eV": 3.096, "highest_filled_state_shares": {"Si": 0.0, "O": 0.94, "Hf": 0.0, "Sc": 0.03, "C": 0.03}, "lowest_empty_state_shares": {"Si": 0.0, "O": 0.4, "Hf": 0.6, "Sc": 0.0, "C": 0.0}, "threshold_shift_V": 1.007, "largest_force_left_eV_per_angstrom": 1.723, "dopants": {"C": {"effective_coordination_number": 2.81, "oxygen_bond_angstrom": 1.286, "share_of_its_oxygens_on_Si": 0.0, "share_of_its_oxygens_on_Hf": 0.33}, "Sc": {"effective_coordination_number": 4.87, "oxygen_bond_angstrom": 2.072, "share_of_its_oxygens_on_Si": 0.38, "share_of_its_oxygens_on_Hf": 0.54}}, "Si_O_Si_bridges": 43, "oxygens_on_one_Si": 10, "O_O_bonds": 0}, "structure_from_the_learned_potentials": {"cell_angstrom": [10.5, 10.5, 29.0], "elements": "Si Si Si Si O Si O O O O O O O O Si O Si O O O O Si Si O Si O Si Si O Si O Si O O Si O O Si Si O Si O O O Si O Si O O O O O O O O Si O O O Si O O O O O O Si O O O Si O O O O Hf Hf Hf O O Hf O Hf O Hf O O Hf O O Hf Hf O O Hf Hf O O Hf Hf O O O O Hf O O Hf O Hf O O Hf O O O O O O O Hf O O O O Hf Hf O O O O O Hf Hf O O O O O O O O Hf Hf O O O O Sc O Sc Sc O Sc O O O Sc O O O C O C Sc", "tags": "101101010100101010011001100100000010100100011100110111110010110101011110122222222111122111122121111111221112212121212212111211212211122212122222111111111111111111111", "positions_angstrom": [[5.486, 8.993, 12.723], [0.029, 0.477, 6.288], [2.333, 2.403, 12.615], [1.284, 1.096, 9.939], [0.359, 4.674, 5.649], [9.052, 2.327, 11.092], [9.82, 3.483, 7.671], [8.083, 1.051, 11.553], [0.684, 6.24, 7.858], [6.812, 9.085, 11.747], [0.181, 1.954, 5.636], [3.672, 9.9, 7.94], [10.142, 7.407, 10.267], [10.15, 7.222, 5.66], [4.637, 3.859, 9.581], [7.643, 7.976, 5.738], [10.321, 6.137, 9.25], [6.54, 6.491, 7.536], [8.519, 3.264, 5.368], [4.681, 10.314, 10.311], [1.297, 8.111, 12.19], [5.299, 6.483, 8.548], [2.772, 0.63, 7.338], [1.627, 3.843, 12.246], [8.128, 9.933, 11.293], [7.267, 3.893, 7.59], [9.726, 9.904, 8.809], [2.022, 4.803, 10.97], [4.418, 3.445, 8.039], [9.18, 8.419, 6.164], [9.658, 9.838, 5.488], [4.358, 3.107, 6.469], [4.987, 6.878, 5.457], [2.139, 1.494, 8.567], [8.795, 6.239, 14.221], [1.559, 10.446, 6.496], [4.152, 8.186, 12.266], [0.732, 6.16, 6.228], [6.57, 6.749, 5.947], [5.213, 7.992, 9.138], [3.713, 6.039, 6.12], [9.44, 8.628, 7.783], [3.912, 6.239, 7.724], [5.422, 2.774, 10.426], [4.12, 9.181, 9.345], [2.745, 6.152, 11.456], [8.556, 4.02, 8.545], [9.779, 0.637, 7.732], [1.484, 2.016, 13.958], [9.406, 6.847, 12.818], [2.232, 6.563, 5.727], [10.472, 1.935, 10.375], [5.389, 5.318, 9.655], [9.436, 9.297, 12.014], [8.343, 3.217, 9.935], [10.22, 7.881, 11.85], [7.074, 5.351, 5.297], [8.817, 5.601, 8.868], [9.362, 3.061, 12.488], [9.993, 3.36, 6.059], [0.65, 5.062, 10.161], [2.279, 1.336, 11.28], [3.708, 4.437, 5.772], [0.626, 10.102, 9.651], [3.584, 1.677, 6.38], [8.582, 7.378, 15.375], [7.146, 3.866, 5.965], [3.096, 3.98, 10.118], [2.829, 8.443, 10.049], [8.394, 9.864, 9.701], [2.753, 7.77, 11.522], [5.812, 2.971, 5.735], [8.152, 2.793, 19.205], [0.785, 6.716, 23.65], [7.789, 6.716, 23.643], [4.288, 0.097, 22.172], [6.038, 2.762, 23.273], [7.788, 0.099, 22.174], [6.038, 4.232, 21.88], [9.54, 6.761, 21.687], [9.537, 2.761, 23.28], [4.245, 0.449, 19.968], [4.36, 9.93, 18.085], [6.0, 3.778, 18.664], [9.545, 1.398, 19.609], [6.039, 6.76, 21.687], [9.539, 4.233, 21.889], [4.17, 4.334, 18.042], [2.104, 9.309, 14.637], [4.366, 5.937, 19.751], [7.487, 9.788, 18.19], [7.788, 5.347, 22.17], [7.784, 3.909, 23.7], [0.83, 5.531, 20.079], [0.788, 5.349, 22.176], [7.768, 4.472, 18.047], [4.808, 4.275, 16.171], [5.808, 8.86, 19.24], [10.256, 3.164, 14.269], [2.502, 1.735, 19.569], [6.768, 1.808, 14.728], [5.912, 8.433, 14.206], [2.535, 1.513, 21.69], [2.537, 9.485, 21.889], [0.887, 4.168, 17.834], [0.824, 0.337, 20.083], [9.007, 1.723, 14.981], [0.786, 0.099, 22.176], [6.04, 1.51, 21.69], [6.216, 6.97, 19.482], [2.534, 6.764, 21.692], [9.438, 0.014, 18.148], [4.288, 5.348, 22.171], [7.744, 3.793, 16.272], [4.29, 6.714, 23.646], [6.049, 0.821, 18.08], [9.537, 9.484, 21.884], [4.289, 3.907, 23.698], [0.608, 2.761, 19.227], [6.039, 9.482, 21.883], [6.001, 2.005, 19.649], [7.712, 0.356, 20.055], [7.789, 5.646, 20.028], [0.787, 1.467, 23.651], [7.202, 5.65, 14.241], [9.63, 6.708, 19.577], [2.538, 2.761, 23.276], [8.194, 8.013, 18.945], [7.786, 9.158, 23.7], [0.785, 9.159, 23.701], [0.638, 7.978, 19.284], [4.072, 0.411, 16.174], [2.422, 6.869, 19.505], [2.537, 8.012, 23.277], [4.288, 9.156, 23.7], [0.788, 3.91, 23.703], [6.493, 6.188, 17.63], [7.788, 1.467, 23.65], [1.098, 8.403, 16.455], [4.287, 1.465, 23.645], [2.538, 4.234, 21.887], [9.537, 1.512, 21.693], [6.038, 8.01, 23.273], [9.537, 8.011, 23.273], [4.099, 2.979, 19.782], [6.027, 9.005, 16.779], [2.455, 0.432, 18.054], [2.423, 5.528, 17.958], [0.848, 9.628, 18.095], [9.823, 5.04, 14.58], [5.651, 10.373, 15.154], [2.299, 1.49, 16.067], [9.676, 5.321, 18.039], [6.329, 3.925, 15.006], [5.187, 0.045, 13.13], [0.643, 3.141, 16.19], [3.881, 2.485, 12.944], [4.752, 1.324, 11.52], [3.174, 8.396, 18.532], [0.902, 0.057, 16.084], [7.684, 0.186, 15.876], [7.859, 1.267, 15.21], [2.722, 2.938, 17.688], [1.403, 9.351, 15.626], [6.691, 7.298, 15.718]]}, "structure_after_r2SCAN": {"cell_angstrom": [10.5, 10.5, 29.0], "elements": "Si Si Si Si O Si O O O O O O O O Si O Si O O O O Si Si O Si O Si Si O Si O Si O O Si O O Si Si O Si O O O Si O Si O O O O O O O O Si O O O Si O O O O O O Si O O O Si O O O O Hf Hf Hf O O Hf O Hf O Hf O O Hf O O Hf Hf O O Hf Hf O O Hf Hf O O O O Hf O O Hf O Hf O O Hf O O O O O O O Hf O O O O Hf Hf O O O O O Hf Hf O O O O O O O O Hf Hf O O O O Sc O Sc Sc O Sc O O O Sc O O O C O C Sc", "tags": "101101010100101010011001100100000010100100011100110111110010110101011110122222222111122111122121111111221112212121212212111211212211122212122222111111111111111111111", "positions_angstrom": [[5.537, 8.942, 12.449], [0.029, 0.477, 6.288], [2.278, 2.355, 12.584], [1.254, 1.13, 9.923], [0.359, 4.674, 5.649], [9.028, 2.388, 11.146], [9.82, 3.483, 7.671], [8.067, 1.094, 11.554], [0.684, 6.24, 7.858], [6.866, 9.054, 11.509], [0.181, 1.954, 5.636], [3.672, 9.9, 7.94], [10.209, 7.526, 10.131], [10.15, 7.222, 5.66], [4.582, 3.89, 9.576], [7.643, 7.976, 5.738], [10.31, 6.164, 9.226], [6.54, 6.491, 7.536], [8.519, 3.264, 5.368], [4.672, 10.271, 10.282], [1.349, 8.298, 12.091], [5.299, 6.483, 8.548], [2.772, 0.63, 7.338], [1.633, 3.818, 12.236], [8.141, 10.0, 11.207], [7.267, 3.893, 7.59], [9.726, 9.904, 8.809], [1.961, 4.822, 10.968], [4.418, 3.445, 8.039], [9.18, 8.419, 6.164], [9.658, 9.838, 5.488], [4.358, 3.107, 6.469], [4.987, 6.878, 5.457], [2.139, 1.494, 8.567], [9.072, 6.286, 14.009], [1.559, 10.446, 6.496], [4.208, 8.12, 12.075], [0.732, 6.16, 6.228], [6.57, 6.749, 5.947], [5.236, 7.993, 9.124], [3.713, 6.039, 6.12], [9.44, 8.628, 7.783], [3.912, 6.239, 7.724], [5.318, 2.835, 10.516], [4.113, 9.146, 9.304], [2.645, 6.168, 11.489], [8.556, 4.02, 8.545], [9.779, 0.637, 7.732], [1.376, 1.899, 13.841], [9.522, 6.939, 12.592], [2.232, 6.563, 5.727], [10.484, 1.979, 10.484], [5.366, 5.327, 9.668], [9.475, 9.409, 11.912], [8.339, 3.234, 9.946], [10.297, 8.025, 11.698], [7.074, 5.351, 5.297], [8.817, 5.601, 8.868], [9.208, 3.154, 12.564], [9.993, 3.36, 6.059], [0.577, 5.093, 10.197], [2.316, 1.344, 11.219], [3.708, 4.437, 5.772], [0.609, 10.136, 9.667], [3.584, 1.677, 6.38], [8.674, 7.369, 15.165], [7.146, 3.866, 5.965], [3.028, 4.043, 10.067], [2.816, 8.383, 9.946], [8.364, 9.974, 9.622], [2.75, 7.774, 11.441], [5.812, 2.971, 5.735], [8.736, 2.865, 18.652], [1.292, 6.78, 23.14], [8.295, 6.779, 23.133], [4.795, 0.161, 21.662], [6.544, 2.825, 22.763], [8.294, 0.163, 21.664], [6.544, 4.296, 21.37], [10.046, 6.824, 21.177], [10.043, 2.825, 22.769], [4.766, 0.521, 19.475], [4.801, 9.951, 17.628], [6.53, 3.631, 18.0], [10.064, 1.434, 19.085], [6.546, 6.823, 21.177], [10.045, 4.296, 21.379], [4.722, 4.397, 17.505], [2.818, 8.287, 14.647], [4.856, 5.978, 19.322], [7.967, 9.765, 17.669], [8.295, 5.41, 21.66], [8.29, 3.973, 23.19], [1.338, 5.534, 19.529], [1.295, 5.412, 21.665], [8.269, 4.478, 17.487], [5.379, 4.32, 15.616], [6.272, 8.89, 18.799], [10.319, 3.282, 14.284], [3.005, 1.857, 19.085], [7.258, 1.586, 14.468], [6.067, 8.333, 13.865], [3.041, 1.576, 21.18], [3.043, 9.549, 21.379], [1.408, 4.285, 17.533], [1.322, 0.377, 19.593], [9.483, 1.434, 14.881], [1.292, 0.163, 21.666], [6.546, 1.573, 21.18], [6.703, 7.007, 19.03], [3.04, 6.827, 21.182], [9.956, 0.014, 17.661], [4.794, 5.411, 21.661], [8.344, 3.704, 15.696], [4.796, 6.778, 23.135], [6.54, 0.797, 17.54], [10.043, 9.547, 21.374], [4.795, 3.97, 23.188], [1.157, 2.842, 18.901], [6.545, 9.545, 21.373], [6.495, 1.974, 19.108], [8.212, 0.41, 19.53], [8.279, 5.655, 19.527], [1.294, 1.53, 23.14], [7.555, 5.551, 13.91], [10.101, 6.756, 19.063], [3.044, 2.825, 22.766], [8.635, 8.0, 18.431], [8.293, 9.221, 23.19], [1.291, 9.223, 23.191], [1.113, 8.04, 19.024], [4.471, 0.446, 15.751], [2.906, 6.917, 19.021], [3.043, 8.075, 22.767], [4.795, 9.22, 23.189], [1.294, 3.973, 23.193], [6.8, 6.087, 17.231], [8.294, 1.53, 23.139], [1.217, 8.046, 16.302], [4.793, 1.528, 23.134], [3.044, 4.297, 21.376], [10.044, 1.576, 21.183], [6.545, 8.073, 22.763], [10.043, 8.074, 22.763], [4.638, 3.056, 19.27], [6.259, 8.901, 16.388], [2.889, 0.56, 17.604], [2.986, 5.624, 17.465], [1.375, 9.603, 17.708], [10.278, 5.259, 14.357], [6.023, 10.256, 14.809], [2.703, 1.409, 15.622], [10.139, 5.387, 17.546], [6.813, 3.767, 14.446], [5.273, -0.013, 12.912], [0.87, 3.16, 16.041], [3.794, 2.313, 13.082], [4.616, 1.294, 11.458], [3.497, 8.516, 18.049], [1.761, -0.408, 15.577], [8.081, -0.133, 15.531], [8.324, 1.011, 14.961], [3.211, 3.056, 17.193], [1.972, 8.712, 15.426], [6.762, 7.124, 15.322]]}, "run_times": ["melt and quench of 2 cells with the learned potential PET-MAD, 64 runs (165 atoms): 2,082 to 5,912 s each on 4 vCPUs (AMD EPYC, Intel Xeon).", "r²SCAN relaxation, 128 runs (165 atoms): 123 to 1,053 s each on 16 vCPUs (AMD EPYC, Intel Xeon).", "HSE06 single point, 4 runs (165 atoms): 531 to 640 s each on 16 vCPUs (AMD EPYC, Intel Xeon)."]}